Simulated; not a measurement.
{"formula": "C7H3Cl2NO4", "space_group": "P-1", "property": "effective masses", "method": {"name": "r²SCAN+rVV10 without spin–orbit coupling or phonons, as the bare bands' conductivity masses, averaged over each edge's carriers at 300 K", "program": "The DFT code and BoltzTraP2 26.3.1", "known_error": "We have no test on crystals of molecules or on bands as narrow as its electrons', whose masses depend strongly on the functional, and whose real carriers often hop as small polarons."}, "notes": ["A carrier's mass is the harmonic mean over directions.", "The distance to the next band is the least at one k-point, among the states within 0.1 eV of the edge.", "Coordinates of k are in the reciprocal axes of the conventional cell.", "The remaining notes are on the crystal's structure and ground state.", "In a crystal of molecules, the gap in r²SCAN+rVV10 was typically 35 to 45% narrower than by G₀W₀ in our tests."], "values": {"electron_mass_mₑ": 4.2, "electron_masses_by_direction_mₑ": {"at 5° from b": 1.7, "at 10° from c": 15, "at 9° from the normal to the bc plane": 18}, "electron_density_of_states_mass_mₑ": 5.8, "effective_density_of_conduction_states_at_300_K_per_cm3": 3.5e+20, "conduction_bottom_at": "zone-boundary point k = (0.5, 0, −0.5)", "distance_to_the_next_conduction_band_eV": 0.01, "hole_mass_mₑ": 2.7, "hole_masses_by_direction_mₑ": {"at 16° from a": 1.5, "at 16° from the normal to the ab plane": 2.7, "at 6° from the normal to the ac plane": 19}, "hole_density_of_states_mass_mₑ": 4.1, "effective_density_of_valence_states_at_300_K_per_cm3": 2.1e+20, "valence_top_at": "near k = (−0.5, 0.24, 0.61)", "distance_to_the_next_valence_band_eV": 0.02}, "structure": {"cell": {"a": 4.53, "b": 7.388, "c": 12.889, "alpha": 95.92, "beta": 95.94, "gamma": 99.59}, "sites": [["C", "2i", 0.0297, 0.3358, 0.3829], ["C", "2i", 0.0469, 0.1925, 0.2932], ["C", "2i", 0.0687, 0.1316, 0.7815], ["C", "2i", 0.1001, 0.989, 0.7065], ["C", "2i", 0.117, 0.9088, 0.1416], ["C", "2i", 0.2249, 0.2251, 0.213], ["C", "2i", 0.2658, 0.0872, 0.1375], ["H", "2i", 0.1856, 0.2713, 0.7797], ["H", "2i", 0.2194, 0.5039, 0.5608], ["H", "2i", 0.4079, 0.1209, 0.0772], ["O", "2i", 0.2108, 0.5898, 0.6267], ["O", "2i", 0.2221, 0.364, 0.4594], ["O", "2i", 0.2983, 0.5398, 0.2599], ["O", "2i", 0.4337, 0.5647, 0.8544], ["N", "2i", 0.3744, 0.4138, 0.2056], ["Cl", "2i", 0.1669, 0.7339, 0.049], ["Cl", "2i", 0.3222, 0.0412, 0.609]], "relaxed_in": "r²SCAN+rVV10", "starting_structure": "a measured one from the Crystallography Open Database"}, "ground_state": {"method": "r²SCAN+rVV10", "program": "dft", "energy_above_hull_meV_per_atom": 394, "magnetic_order": "none"}, "notes_on_the_results": {"notes": ["The remaining notes are on the crystal's structure and ground state.", "Its volume ends 7% smaller than in the measured structure from which it began. The calculation leaves out thermal and zero-point expansion."]}, "run_times": {"this_property": ["r²SCAN+rVV10 single point with band energies, 6 runs (34 atoms, 24 k-points): from 7 s (bands at 1 k-point) to 34 s (bands at 320 k-points) on 16 vCPUs (AMD EPYC), summing to 2.1 min.", "BoltzTraP2, band interpolation and Boltzmann transport (34 atoms, 4 bands, 414 irreducible k-points): 6 s on 4 vCPUs (AMD EPYC).", "Together these used 35 vCPU-minutes."]}}